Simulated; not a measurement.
{"formula": "Sc2CuGa3", "space_group": "Pmm2", "property": "electric field gradients and quadrupole couplings", "method": {"name": "r²SCAN", "program": "dft", "known_error": "In our tests on 74 crystals, 83 quadrupole couplings of various elements lay typically 10% from the measured ones, and within 25% four times in five, though small ones can be far off."}, "notes": ["The gradients are for atoms at rest. Vzz is the tensor's principal value of largest size. A coupling is the size of eQVzz/h, for the isotope's tabulated quadrupole moment Q (Stone, IAEA, INDC(NDS)-0833, 2021). A site's number counts its element's sites in the structure's order."], "values": {"sites": {"Sc1": {"Vzz_1e21_V_per_m2": -2.0, "asymmetry": 0.2, "isotope": "45Sc", "quadrupole_coupling_size_MHz": 10.7, "highest_NQR_line_MHz": 2.27}, "Sc2": {"Vzz_1e21_V_per_m2": -2.25, "asymmetry": 0.24, "isotope": "45Sc", "quadrupole_coupling_size_MHz": 11.9, "highest_NQR_line_MHz": 2.55}, "Cu": {"Vzz_1e21_V_per_m2": 5.24, "asymmetry": 0.21, "Vzz_axis": "along a", "isotope": "63Cu", "quadrupole_coupling_size_MHz": 27.9, "highest_NQR_line_MHz": 14.0}, "Ga1": {"Vzz_1e21_V_per_m2": 5.96, "asymmetry": 0.74, "isotope": "69Ga", "quadrupole_coupling_size_MHz": 24.7, "highest_NQR_line_MHz": 13.4}, "Ga2": {"Vzz_1e21_V_per_m2": 8.59, "asymmetry": 0.8, "isotope": "69Ga", "quadrupole_coupling_size_MHz": 35.5, "highest_NQR_line_MHz": 19.5}, "Ga3": {"Vzz_1e21_V_per_m2": 5.24, "asymmetry": 0.29, "isotope": "69Ga", "quadrupole_coupling_size_MHz": 21.6, "highest_NQR_line_MHz": 11.0}}}, "structure": {"cell": {"a": 3.269, "b": 4.245, "c": 7.352}, "sites": [["Sc", "1a", 0, 0, 0], ["Sc", "1b", 0, 0.5, 0.4952], ["Cu", "1c", 0.5, 0, 0.3269], ["Ga", "1c", 0.5, 0, 0.6531], ["Ga", "1d", 0.5, 0.5, 0.1735], ["Ga", "1d", 0.5, 0.5, 0.8334]], "relaxed_in": "r²SCAN", "starting_structure": "a calculated one from the Materials Project"}, "ground_state": {"method": "r²SCAN", "program": "dft", "energy_above_hull_meV_per_atom": 31, "magnetic_order": "none"}, "notes_on_the_results": {"notes": ["By Löwdin's projections, Cu's d orbitals hold 9.70 electrons, and dxy + dx²−y² − (dxz + dyz)/2 − dz² is −0.06, with z along the axis of Vzz. These counts move charge from anions to cations, so they compare only between sites with like neighbours, and to about 0.03 electron. A positive imbalance makes Vzz more positive, but uneven p orbitals, which aren't counted, often outweigh it.", "At Sc1, Sc2, Ga1, Ga2 and Ga3, a coarser mesh of k-points may change the gradient by up to a quarter, or by 0.04 × 10²¹ V/m² where it is small.", "The remaining notes are on the crystal's structure and ground state.", "The crystal lies 31 meV per atom above another structure of this formula, one built by analogy with a form of Lu₂CuGa₃, in space group P3m1."]}, "run_times": {"this_property": ["r²SCAN single point with electric field gradients (6 atoms, 3,744 k-points): 27 s on 16 vCPUs (AMD EPYC).", "r²SCAN single point with electric field gradients (6 atoms, 1,848 k-points): 84 s on 4 vCPUs (Intel Xeon).", "r²SCAN single point (6 atoms, 880 k-points): 75 s on 4 vCPUs (Intel Xeon).", "Together these used 18 vCPU-minutes."]}}